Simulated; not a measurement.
{"formula": "CrMn4Ga", "space_group": "C2/m", "property": "orbital make-up of the electronic states", "method": {"name": "r²SCAN, with Löwdin's projections of the states", "program": "our DFT code", "known_error": "In our tests on 61 crystals, our DFT code and VASP agreed within 0.05 eV on a centre and 1 point on a share nine times in ten, but another choice of orbitals often changes a share by 10 to 60% of itself, and typically moves a centre by 0.1 eV, or by 0.3 for an early metal's d and 0.7 for a metal's p."}, "notes": ["Our DFT code projects the states on free atoms' orbitals, made orthogonal by Löwdin's method, and our own script averages over energy, so counts and shares are approximate.", "A shell's centre is the mean energy of the middle 80% of its filled states, over all its element's atoms, and its marks are the means around their 10% and 90% points. Its count includes its share of the bonds, so a formally empty shell has one too.", "Energies are from the Fermi level, and states are counted down to −12 eV, or −17 for Cr 3d, Ga 4s and Ga 4p. A shell may have gaps between its marks, so its centre is a mean and needn't be a level. Weight in a distant band can pull a mark far out, and the centre too.", "Densities of states are of both spins, and are converged to about 5%, except beside narrow peaks and in dips. Those at the Fermi level are averaged over about 0.1 eV, so beside a steep edge they take in its tail.", "The rest of the states lies in shells that aren't named, such as most elements' outer s, or in no orbital, as between the atoms. Most metals' empty p shells aren't projected on, so their neighbours' counts and shares take in part of that weight.", "The remaining notes are on the crystal's structure and ground state.", "r²SCAN puts the magnetic metals Cr, Fe and Co too low in energy beside many of their compounds, so one that has been made can seem unstable, most of all where that element is among its competing phases.", "r²SCAN can give a metal moments that are too large, or that the real one lacks, and can choose the wrong order.", "r²SCAN's large moments on Mn made several metals' volumes over 5% too large in our tests."], "values": {"filled_shells": {"Cr 3d": {"electrons_per_atom": 5.0, "centre_eV": -2.67, "lower_mark_eV": -4.3, "upper_mark_eV": -1.0}, "Mn 3d": {"electrons_per_atom": 5.6, "centre_eV": -3.54, "lower_mark_eV": -4.7, "upper_mark_eV": -1.6}, "Ga 4s": {"electrons_per_atom": 1.4, "centre_eV": -7.19, "lower_mark_eV": -9.5, "upper_mark_eV": -2.2}, "Ga 4p": {"electrons_per_atom": 3.0, "centre_eV": -3.57, "lower_mark_eV": -6.8, "upper_mark_eV": -0.9}}, "states_at_the_fermi_level_per_eV_per_atom": 0.49, "mean_states_per_eV_per_atom_in_ranges_from_the_fermi_level": {"−1.5 to 0 eV": 0.48, "−0.3 to 0 eV": 0.47, "0 to 0.3 eV": 0.57, "0 to 1.5 eV": 1.24}, "shares_at_the_fermi_level_percent": {"Mn 3d": 49, "Cr 3d": 23, "Ga 4p": 7, "Ga 4s": 2, "the rest": 20}, "states_at_the_fermi_level_per_eV_per_atom_of_its_element": {"Cr 3d": 0.69, "Mn 3d": 0.36, "Ga 4s": 0.048, "Ga 4p": 0.19}}, "structure": {"cell": {"a": 9.655, "b": 3.131, "c": 6.098, "beta": 108.49}, "sites": [["Cr", "2a", 0, 0, 0], ["Mn", "4i", 0.3322, 0, 0.1606], ["Mn", "4i", 0.3315, 0, 0.6701], ["Ga", "2c", 0, 0, 0.5]], "relaxed_in": "r²SCAN", "starting_structure": "a calculated one from the Alexandria database"}, "ground_state": {"method": "r²SCAN", "program": "our DFT code", "energy_above_hull_meV_per_atom": 34, "magnetic_order": "antiferromagnetic"}, "notes_on_the_results": {"notes": ["Within 1.5 eV of the Fermi level the density of states, per eV and atom and averaged over about 0.1 eV, is highest (1.69) at +0.75 eV. Within 1.5 eV of the Fermi level it is lowest (0.43) at −1.10 eV."]}, "run_times": {"this_property": ["Our DFT code, r²SCAN single point with density of states (12 atoms, 264 k-points, 1,764-point k-mesh for the density of states, spin-polarised): 1.7 min on 16 vCPUs (AMD EPYC)."]}}